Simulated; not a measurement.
{"formula": "Na2TiTe3O12", "space_group": "C2/m", "property": "relaxed structure and formation energy", "method": {"name": "r²SCAN", "program": "our DFT code", "known_error": "On oxides and halides in our tests, it missed measured formation enthalpies by 0.07 eV per atom and volumes by 1% on average. Its competing phases and elements may have used any of our builds. Put on one zero, their energies agreed within 0.13 meV per atom in nine of ten, but about one magnetic run in fifty ended in another state."}, "notes": ["A learned potential took the relaxation's first steps, and DFT finished it. No distortion of lower symmetry was looked for, except any that an order of spins or orbitals brings, so the crystal may be unstable against one.", "The values with spin–orbit coupling rest on a further run, with no atom moved. All the others leave it out. In our tests on six compounds, our DFT code and VASP differed by 0.01 eV per atom on average in the coupling's effect on the formation energy.", "The hull is built from a list of measured and predicted phases of these elements, in the same method. Most of those were relaxed by a learned potential and then loosely by DFT, which in a few left the potential's cell as it was.", "In our tests the cohesive energies of 22 transition metals missed by 0.4 eV per atom on average, and a compound carries its elements' errors in proportion.", "A label such as Te1 counts that element's sites, in the structure's order.", "The gap in r²SCAN is typically 20 to 30% too narrow, by our tests."], "values": {"formation_energy_eV_per_atom": -1.615, "energy_above_hull_meV_per_atom": 0, "cohesive_energy_eV_per_atom": 4.27, "band_gap_eV": 2.23, "gap_is_direct": false, "least_direct_gap_eV": 2.65, "density_g_per_cm3": 4.29, "volume_Å3_per_atom": 14.36, "magnetic_order": "none", "formation_energy_with_spin_orbit_eV_per_atom": -1.603, "band_gap_with_spin_orbit_eV": 2.24, "least_direct_gap_with_spin_orbit_eV": 2.65, "dimensions_of_bonding": 3, "is_polar": false, "nearest_neighbours_Å": {"Te–O": 1.87, "Ti–O": 1.93, "Na–O": 2.48}, "neighbours": {"Na": "6 O (2 at 2.48, 2 at 2.55 and 2 at 2.56 Å)", "Ti": "6 O (4 at 1.93 and 2 at 1.96 Å) [TiO₆ octahedron]", "Te1 and Te2": "6 O at 1.87 to 1.95 Å [TeO₆ octahedron, angles 85 to 95°]", "O1": "1 Te at 1.88 Å, 1 Ti at 1.96 Å (Te–O–Ti 136°) and 2 Na at 2.55 Å", "O2": "2 Te at 1.94 Å (136° apart)", "O3": "2 Te at 1.94 and 1.95 Å (135° apart) and 1 Na at 2.48 Å", "O4": "1 Te at 1.87 Å, 1 Ti at 1.93 Å (Te–O–Ti 139°) and 1 Na at 2.56 Å"}, "shortest_distances_of_other_pairs_Å": {"Na–Ti": 3.58, "Na–Na": 3.59}, "lowest_mixture_of_other_formulas": [{"formula": "Na2Te2O7", "space_group": "Imma", "share_of_atoms": 0.611, "formation_energy_eV_per_atom": -1.382, "structure_is_from": "the Materials Project"}, {"formula": "TeO3", "space_group": "R-3c", "share_of_atoms": 0.222, "formation_energy_eV_per_atom": -0.932, "structure_is_from": "the Materials Project"}, {"formula": "TiO2", "space_group": "I4_1/amd", "share_of_atoms": 0.167, "formation_energy_eV_per_atom": -3.326, "structure_is_from": "the Materials Project"}], "energy_above_that_mixture_meV_per_atom": -10}, "structure": {"cell": {"a": 12.311, "b": 7.182, "c": 7.139, "beta": 125}, "sites": [["Na", "4e", 0.25, 0.25, 0], ["Ti", "2c", 0, 0, 0.5], ["Te", "2a", 0, 0, 0], ["Te", "4f", 0.25, 0.25, 0.5], ["O", "4i", 0.071, 0, 0.8261], ["O", "4i", 0.3222, 0, 0.5667], ["O", "8j", 0.1271, 0.1959, 0.1751], ["O", "8j", 0.129, 0.1904, 0.5701]], "relaxed_in": "r²SCAN", "before_relaxation": {"source": "a guess, made by putting other elements into another crystal's structure, and relaxing or resizing it with learned potentials", "space_group": "C2", "cell": {"a": 12.31, "b": 7.213, "c": 7.158, "beta": 124.84}, "sites": [["Na", "4c", 0.2278, 0, 0.4721], ["Ti", "2a", 0, 0.7214, 0], ["Te", "2b", 0, 0.7246, 0.5], ["Te", "4c", 0.2492, 0.975, 0.0003], ["O", "4c", 0.0719, 0.727, 0.3261], ["O", "4c", 0.1266, 0.923, 0.6745], ["O", "4c", 0.1276, 0.9168, 0.0706], ["O", "4c", 0.1287, 0.53, 0.6745], ["O", "4c", 0.129, 0.5372, 0.069], ["O", "4c", 0.1763, 0.2259, 0.9333]]}}, "notes_on_the_results": {"notes": ["The crystal's relaxation began in space group C2 with 18 atoms in the primitive cell, and ended within 0.03 Å of the higher symmetry of space group C2/m.", "Through its 6 O, Na shares edges with 2 Ti and 4 Te, and corners with 2 Na (Na–O–Na 90°). Through its 6 O, Ti shares edges with 4 Na, and corners with 6 Te. Through its 6 O, Te1 shares edges with 4 Na, and corners with 2 Ti and 4 Te (Te–O–Te 135°). Through its 6 O, Te2 shares edges with 2 Na, and corners with 2 Ti and 4 Te (Te–O–Te 135 to 136°).", "The formation energy is relative to bcc Na, ω-Ti (lower in r²SCAN than its usual form), trigonal Te and O₂ molecules.", "The TiO₂ in the mixture lies 14 meV per atom below its usual form, which is in space group P4_2/mnm (COD 9001681).", "No other structure of this formula was found to lie lower.", "No moments survive from a start with parallel spins.", "The band gap is indirect, from a point near k = (0.99, 0.24, −0.48) to Γ. The least direct gap lies at Γ. Here k is in the reciprocal axes of the conventional cell."]}, "run_times": {"relaxation_and_ground_state": ["The learned potential PET-MAD, first guess at the structure, which DFT may not use (18 atoms): 11 s on 4 vCPUs (AMD EPYC).", "Our DFT code, r²SCAN single point, 2 runs (18 atoms): 13 s (3×3×3 k-mesh) and 44 s (48 k-points, spin-polarised) on 4 vCPUs (Intel Xeon).", "Our DFT code, r²SCAN relaxation, 3 runs (18 atoms): from 12 s (48 k-points, 7 steps) to 18 s (144 k-points, 2 steps) on 16 vCPUs, summing to 46 s.", "Our DFT code, r²SCAN single point with band energies, 2 runs (18 atoms, 48 k-points): 7 s (bands at 37 k-points) and 33 s (bands at 78 k-points) on 16 vCPUs.", "Our DFT code, r²SCAN single point with band energies (18 atoms, 48 k-points, bands at 15 k-points): 26 s on 4 vCPUs (Intel Xeon).", "Our DFT code, r²SCAN+SOC single point with band energies (18 atoms, 3×3×3 k-mesh, bands at 13 k-points): 16 s on 16 vCPUs (AMD EPYC).", "Together these used 33 vCPU-minutes."]}}